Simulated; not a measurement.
{"formula": "FePd4", "space_group": "I4/m", "property": "magnetic moments under pressure", "method": {"name": "r²SCAN, from cells of slightly less and more volume with the shape and atoms relaxed, at 0 K", "program": "dft", "known_error": "In our tests of r²SCAN on three strongly magnetic metals, the net moment's fall with pressure was within 12% of the measured one in two of them, but three times too small in YFe₂, and in 29 crystals whose d ln m/d ln V was 1 or more, another meta-GGA found no magnetic order in half, and typically differed by a factor of two in the rest."}, "notes": ["The remaining notes are on the crystal's structure and ground state.", "r²SCAN puts the magnetic metals Cr, Fe and Co too low in energy beside many of their compounds, so one that has been made can seem unstable, most of all where that element is among its competing phases.", "r²SCAN can give a metal moments that are too large, or that the real one lacks, and can choose the wrong order."], "structure": {"cell": {"a": 6.123, "c": 3.874}, "sites": [["Fe", "2a", 0, 0, 0], ["Pd", "8h", 0.2029, 0.3989, 0]], "relaxed_in": "r²SCAN", "starting_structure": "a calculated one, made by putting other elements into a structure from the Materials Project or the Crystallography Open Database and relaxing it with the learned potential PET-OMat"}, "values": {"log_moment_slope_with_log_volume": 0.13, "hydrostatic_bulk_modulus_GPa": 183}, "ground_state": {"method": "r²SCAN", "program": "dft", "energy_above_hull_meV_per_atom": 26, "magnetic_order": "ferromagnetic"}, "notes_on_the_results": {"notes": ["With 2% less and more volume (steps of 0.02 in ln V), and the shape and atoms relaxed, in the same magnetic order, the pressure changes by +3.86 and −3.47 GPa, which is a bulk modulus of 183 GPa. Each 1% of volume changes a by 0.34% and c by 0.33%.", "The integral of the spin density's size, which is 0.99 μB per atom, changes by −0.27% when squeezed and by +0.25% when stretched, so d ln m/d ln V is 0.13. The net moment changes by −0.009 and +0.008 μB per formula unit."]}, "run_times": {"this_property": ["r²SCAN relaxation in a fixed cell, 7 runs (5 atoms, 1,215 k-points, spin-polarised): from 10 s (1 step) to 17 s (3 steps) on 16 vCPUs (AMD EPYC), summing to 97 s."]}}